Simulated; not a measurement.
{"material": "amorphous SiO₂/largely crystalline HfO₂ with an oxide layer of 75% Po and 25% Lu", "family": "dipole layers between amorphous silica and largely crystalline hafnia", "design": {"dopant": "Lu", "codopant": "Po", "share": 75}, "added_cations_1e14_per_cm2": {"Lu": 1.81, "Po": 5.44}, "method": "Learned potentials made this structure. NEP89 quenched the two films, and PET-MAD relaxed them, and then, with every mass set to 25 u, melted the middle of the stack at 5000 K, held it at 3200 K for 4.5 ps, cooled it to 1400 K in 9 ps and then to 100 K, and relaxed it. r²SCAN at 500 eV (PAW, Γ point, dipole correction) then relaxed it for up to 12 steps, towards 0.12 eV/Å. Atoms tagged 0 stayed where the potentials put them, and those tagged 2 moved as one body. The undoped stacks' and crystalline oxides' values were calculated beforehand in the DFT code, with the same PAW files. A threshold shift is the vacuum step of a blank, which is the same stack with a layer of HfO₂, less this stack's.", "check_against_measurements": "This method missed its check: for six elements, differences between mean shifts were 0.32 V off, where 0.25 was allowed and predicting no change gives 0.44. That supports a large change's direction, and not its size. The other quantities are unchecked. No measured shift was compared for Lu. No measured shift was compared for Po.", "limits": "There is no silicon channel, gate metal or fixed charge, and the layer was put at the interface by hand. The potentials have no explicit long-range electrostatics. PET-MAD's energies favour large dipoles more than r²SCAN's do, so it probably exaggerates differences between layers. The slab's free faces can set its gap. The melt's height is fixed by an assumed volume for each oxide, which the added thickness mostly repeats.", "note": "This is one small glass. Its step scatters from glass to glass by 0.6 to 1.2 V, depending on the layer, so only the mean of many is a prediction. A state's shares are as the DFT code divides it among the atoms, and another division would give other shares.", "zero_of_the_shifts": "The blank only adds HfO₂ to HfO₂, which should shift nothing, yet its vacuum step lies 0.26 ± 0.05 V from that of the stack with no layer, for an unknown cause. So the zero of these shifts is unsure by about that much, and those from the blank were mostly more negative than the measured ones.", "threshold_shift_of_all_cells_V": {"mean": -0.796, "standard_error": 0.071, "cells": 125, "mean_from_the_stack_with_no_layer": -0.527}, "r2SCAN": {"vacuum_step_hafnia_less_silica_eV": -0.637, "slab_gap_eV": 2.33, "highest_filled_state_shares": {"O": 0.95, "Si": 0.0, "Hf": 0.05, "Po": 0.0, "Lu": 0.0}, "lowest_empty_state_shares": {"O": 0.43, "Si": 0.02, "Hf": 0.01, "Po": 0.54, "Lu": 0.0}, "threshold_shift_V": -0.856, "largest_force_left_eV_per_angstrom": 0.111, "dopants": {"Lu": {"effective_coordination_number": 4.68, "oxygen_bond_angstrom": 2.158, "share_of_its_oxygens_on_Si": 0.6, "share_of_its_oxygens_on_Hf": 0.3}, "Po": {"effective_coordination_number": 3.6, "oxygen_bond_angstrom": 2.071, "share_of_its_oxygens_on_Si": 0.26, "share_of_its_oxygens_on_Hf": 0.53}}, "Si_O_Si_bridges": 42, "oxygens_on_one_Si": 12, "O_O_bonds": 0}, "HSE06_on_that_structure": {"vacuum_step_hafnia_less_silica_eV": -0.717, "slab_gap_eV": 3.263}, "structure_from_the_learned_potentials": {"cell_angstrom": [10.5, 10.5, 29.0], "elements": "O Si Si O O Si Si O O Si O O Si O O O O O Si O O O O O O O O O Si O O Si O O O Si Si O O O Si O O O Si O O Si O O Si Si Si O Si O O O O Si O O Si Si Si O Si Si O O O O Hf Hf O Hf Hf O O O Hf Hf O O O O O O O O O O Hf O O O Hf Hf Hf O O O O O O Hf O Hf O O O O O O O O O Hf Hf Hf O O O Hf O O O Hf O O Hf Hf Hf O O Hf O O Hf O O Hf O Hf Po O O Po Po O O O Po O O Po O O Lu O O Lu O O Po O O", "tags": "10001011111010010011000010101010111011110000100001011100011010100010011012111211221212221212222112122111222112121122222121111112121121222211112211111111111111111111111", "positions_angstrom": [[0.141, 10.435, 9.892], [2.773, 7.508, 5.927], [5.548, 6.995, 6.731], [3.584, 1.217, 7.672], [2.73, 2.288, 10.047], [3.217, 6.475, 8.437], [0.204, 4.583, 11.914], [3.643, 1.701, 15.731], [3.621, 10.41, 9.991], [3.197, 10.202, 11.571], [8.369, 2.482, 9.093], [2.497, 7.604, 7.526], [4.344, 0.281, 16.251], [8.548, 8.969, 5.769], [0.393, 4.509, 6.506], [1.658, 0.133, 11.922], [6.854, 7.806, 7.243], [10.115, 5.268, 8.869], [3.801, 1.345, 9.269], [3.432, 8.602, 11.838], [9.142, 8.653, 8.339], [6.147, 5.694, 5.97], [2.276, 0.732, 5.54], [8.913, 0.657, 7.306], [1.632, 3.963, 11.506], [10.33, 0.14, 5.162], [3.323, 9.57, 15.864], [8.212, 4.478, 7.213], [0.167, 10.16, 11.507], [4.796, 1.503, 5.39], [9.388, 3.831, 11.255], [2.027, 4.667, 6.459], [3.007, 6.808, 9.982], [9.401, 0.663, 11.829], [5.23, 2.097, 9.587], [0.05, 9.358, 8.76], [5.467, 3.711, 9.417], [7.101, 9.95, 12.252], [5.968, 2.073, 19.659], [10.327, 8.783, 12.219], [6.69, 4.342, 6.67], [7.545, 0.778, 5.046], [4.416, 7.71, 5.775], [2.776, 3.269, 6.05], [7.829, 0.504, 11.296], [5.593, 3.934, 7.812], [2.401, 5.958, 5.492], [9.656, 5.201, 7.321], [9.346, 6.672, 6.71], [4.169, 0.443, 12.577], [8.824, 0.057, 5.774], [3.109, 3.516, 11.049], [10.033, 6.612, 9.935], [0.481, 7.886, 9.494], [1.202, 10.078, 5.867], [2.55, 5.073, 7.948], [4.798, 6.534, 8.091], [0.278, 6.108, 11.311], [4.168, 4.408, 10.121], [6.364, 1.635, 5.803], [6.832, 4.208, 10.161], [6.475, 1.238, 7.385], [8.071, 3.205, 10.53], [3.366, 1.736, 6.156], [7.773, 1.135, 8.368], [0.888, 9.844, 7.458], [3.859, 7.12, 11.308], [8.456, 7.984, 7.035], [6.737, 3.186, 5.558], [4.003, 3.16, 12.361], [7.611, 0.166, 9.694], [1.851, 8.677, 5.274], [4.74, 0.437, 19.744], [4.753, 2.09, 23.528], [0.079, 4.926, 13.483], [6.788, 5.892, 17.706], [10.042, 0.679, 18.333], [3.002, 0.942, 23.952], [4.572, 0.249, 17.838], [6.64, 4.97, 12.784], [3.0, 10.007, 22.425], [6.505, 10.006, 22.423], [9.82, 4.408, 20.304], [4.752, 3.343, 21.947], [10.251, 7.416, 19.794], [6.505, 8.633, 23.893], [10.003, 8.632, 23.905], [8.263, 8.595, 21.942], [7.387, 2.079, 11.521], [3.0, 6.194, 23.954], [5.492, 7.621, 13.829], [4.753, 0.618, 22.138], [10.0, 4.752, 22.429], [8.252, 5.871, 22.134], [6.503, 0.941, 23.952], [1.05, 9.686, 17.924], [8.075, 3.125, 19.816], [4.752, 7.34, 23.525], [3.89, 6.575, 14.407], [1.244, 8.594, 21.942], [8.255, 3.345, 21.945], [1.036, 4.952, 18.275], [8.687, 6.672, 14.194], [8.228, 4.411, 18.228], [1.251, 0.622, 22.136], [2.999, 4.754, 22.432], [4.751, 5.868, 22.139], [1.613, 3.086, 19.576], [6.537, 4.45, 20.357], [6.504, 3.382, 23.9], [0.771, 2.312, 14.666], [8.254, 0.621, 22.133], [8.472, 6.835, 10.402], [0.176, 1.842, 19.858], [1.251, 3.343, 21.949], [2.998, 8.634, 23.893], [6.502, 6.193, 23.952], [8.254, 2.088, 23.527], [6.502, 4.755, 22.429], [4.749, 3.646, 19.786], [4.753, 8.593, 21.942], [9.417, 0.662, 16.318], [3.332, 2.045, 19.99], [1.282, 8.838, 19.764], [9.957, 9.884, 20.206], [3.258, 3.618, 17.971], [6.605, 7.649, 16.825], [8.254, 7.34, 23.525], [2.969, 4.744, 20.263], [9.998, 3.38, 23.903], [1.933, 8.33, 16.487], [9.747, 5.774, 18.862], [1.249, 7.342, 23.526], [3.004, 9.858, 20.303], [9.999, 6.189, 23.954], [10.002, 10.002, 22.427], [10.002, 0.937, 23.954], [1.25, 5.869, 22.138], [2.981, 5.716, 18.262], [6.5, 9.8, 20.244], [4.237, 4.593, 14.778], [8.208, 8.673, 19.835], [3.002, 3.383, 23.904], [1.251, 2.088, 23.531], [2.179, 3.017, 16.167], [6.937, 4.938, 15.803], [9.013, 6.542, 16.949], [7.106, 6.898, 12.139], [5.518, 3.509, 13.692], [5.684, 0.179, 15.371], [4.999, 5.414, 18.472], [2.198, 7.601, 14.396], [9.549, 1.331, 14.473], [8.34, 1.539, 18.748], [3.135, 6.5, 16.414], [8.445, 8.417, 16.158], [8.284, 2.949, 14.432], [5.465, 7.116, 10.939], [0.31, 7.259, 13.529], [1.105, 2.122, 17.629], [8.746, 9.295, 17.988], [5.484, 9.744, 13.555], [7.751, 6.843, 19.268], [2.273, 7.571, 18.534], [8.89, 4.87, 15.255], [0.108, 8.25, 15.593], [3.504, 6.089, 12.491]]}, "structure_after_r2SCAN": {"cell_angstrom": [10.5, 10.5, 29.0], "elements": "O Si Si O O Si Si O O Si O O Si O O O O O Si O O O O O O O O O Si O O Si O O O Si Si O O O Si O O O Si O O Si O O Si Si Si O Si O O O O Si O O Si Si Si O Si Si O O O O Hf Hf O Hf Hf O O O Hf Hf O O O O O O O O O O Hf O O O Hf Hf Hf O O O O O O Hf O Hf O O O O O O O O O Hf Hf Hf O O O Hf O O O Hf O O Hf Hf Hf O O Hf O O Hf O O Hf O Hf Po O O Po Po O O O Po O O Po O O Lu O O Lu O O Po O O", "tags": "10001011111010010011000010101010111011110000100001011100011010100010011012111211221212221212222112122111222112121122222121111112121121222211112211111111111111111111111", "positions_angstrom": [[0.152, 10.449, 9.876], [2.773, 7.508, 5.927], [5.548, 6.995, 6.731], [3.584, 1.217, 7.672], [2.736, 2.285, 10.034], [3.217, 6.475, 8.437], [0.236, 4.599, 11.906], [3.857, 1.837, 15.656], [3.6, 10.402, 9.96], [3.204, 10.218, 11.545], [8.387, 2.465, 9.11], [2.497, 7.604, 7.526], [4.56, 0.401, 16.107], [8.548, 8.969, 5.769], [0.393, 4.509, 6.506], [1.649, 0.071, 11.919], [6.854, 7.806, 7.243], [10.115, 5.268, 8.869], [3.804, 1.344, 9.261], [3.569, 8.639, 11.842], [9.142, 8.653, 8.339], [6.147, 5.694, 5.97], [2.276, 0.732, 5.54], [8.913, 0.657, 7.306], [1.639, 3.956, 11.464], [10.33, 0.14, 5.162], [3.576, 9.68, 15.604], [8.212, 4.478, 7.213], [0.156, 10.118, 11.477], [4.796, 1.503, 5.39], [9.397, 3.82, 11.294], [2.027, 4.667, 6.459], [3.029, 6.852, 9.977], [9.369, 0.586, 11.81], [5.236, 2.085, 9.591], [0.05, 9.358, 8.76], [5.476, 3.7, 9.412], [7.043, 9.903, 12.213], [6.15, 2.22, 19.443], [10.31, 8.733, 12.162], [6.69, 4.342, 6.67], [7.545, 0.778, 5.046], [4.416, 7.71, 5.775], [2.776, 3.269, 6.05], [7.796, 0.466, 11.289], [5.593, 3.934, 7.812], [2.401, 5.958, 5.492], [9.656, 5.201, 7.321], [9.346, 6.672, 6.71], [4.157, 0.526, 12.518], [8.824, 0.057, 5.774], [3.119, 3.526, 11.019], [10.038, 6.613, 9.92], [0.489, 7.892, 9.485], [1.202, 10.078, 5.867], [2.55, 5.073, 7.948], [4.798, 6.534, 8.091], [0.305, 6.107, 11.279], [4.172, 4.411, 10.085], [6.364, 1.635, 5.803], [6.841, 4.18, 10.171], [6.475, 1.238, 7.385], [8.088, 3.189, 10.547], [3.366, 1.736, 6.156], [7.773, 1.135, 8.368], [0.888, 9.844, 7.458], [3.934, 7.137, 11.274], [8.456, 7.984, 7.035], [6.737, 3.186, 5.558], [4.013, 3.197, 12.334], [7.587, 0.158, 9.682], [1.851, 8.677, 5.274], [5.004, 0.585, 19.584], [5.032, 2.315, 23.358], [0.181, 4.956, 13.471], [7.026, 6.055, 17.772], [10.222, 0.911, 18.149], [3.281, 1.167, 23.782], [4.781, 0.29, 17.683], [6.62, 4.95, 12.782], [3.279, 10.233, 22.255], [6.784, 10.231, 22.253], [10.145, 4.745, 20.182], [5.031, 3.568, 21.776], [10.475, 7.718, 19.656], [6.784, 8.858, 23.723], [10.282, 8.857, 23.734], [8.542, 8.82, 21.772], [7.4, 2.056, 11.541], [3.279, 6.419, 23.783], [5.619, 7.581, 13.786], [5.032, 0.844, 21.967], [10.279, 4.978, 22.259], [8.531, 6.096, 21.963], [6.782, 1.166, 23.781], [1.29, 9.894, 17.712], [8.522, 3.281, 19.621], [5.031, 7.566, 23.355], [4.008, 6.557, 14.341], [1.523, 8.82, 21.772], [8.534, 3.57, 21.774], [1.293, 5.085, 18.112], [8.75, 6.69, 14.106], [8.616, 4.627, 18.07], [1.53, 0.847, 21.966], [3.278, 4.979, 22.261], [5.03, 6.093, 21.968], [1.799, 3.301, 19.542], [6.865, 4.606, 20.114], [6.783, 3.608, 23.729], [0.981, 2.483, 14.655], [8.533, 0.847, 21.963], [8.488, 6.807, 10.395], [0.056, 2.319, 19.682], [1.53, 3.569, 21.779], [3.277, 8.859, 23.723], [6.781, 6.418, 23.782], [8.533, 2.314, 23.357], [6.781, 4.98, 22.258], [5.017, 3.806, 19.644], [5.032, 8.818, 21.772], [9.677, 0.746, 16.104], [3.51, 2.241, 19.853], [1.54, 9.09, 19.578], [10.243, 10.195, 20.003], [3.564, 3.825, 17.814], [6.843, 7.805, 16.843], [8.533, 7.566, 23.354], [3.179, 4.929, 20.113], [10.277, 3.606, 23.733], [2.111, 8.494, 16.312], [10.066, 6.046, 18.724], [1.528, 7.567, 23.356], [3.254, 10.054, 20.128], [10.278, 6.414, 23.784], [10.282, 10.228, 22.257], [10.281, 1.163, 23.784], [1.529, 6.094, 21.968], [3.211, 5.907, 18.175], [6.776, 10.01, 20.073], [4.356, 4.575, 14.721], [8.497, 8.885, 19.706], [3.281, 3.608, 23.734], [1.53, 2.313, 23.361], [2.44, 3.174, 16.153], [7.053, 5.1, 15.882], [9.264, 6.754, 16.847], [7.138, 6.871, 12.138], [5.544, 3.437, 13.611], [5.89, 0.324, 15.193], [5.2, 5.657, 18.43], [2.342, 7.645, 14.282], [9.778, 1.556, 14.337], [8.5, 1.786, 18.363], [3.325, 6.642, 16.305], [8.607, 8.586, 16.078], [8.424, 3.08, 14.447], [5.532, 7.113, 10.912], [0.404, 7.258, 13.492], [1.39, 2.246, 17.611], [8.966, 9.512, 17.838], [5.39, 9.717, 13.513], [8.056, 7.039, 19.217], [2.418, 7.742, 18.36], [8.963, 4.983, 15.312], [0.268, 8.384, 15.461], [3.575, 6.087, 12.435]]}, "run_times": ["melt and quench of 2 cells with the learned potential PET-MAD, 64 runs (167 atoms): 2,198 to 5,566 s each on 4 vCPUs (AMD EPYC, Intel Xeon).", "r²SCAN relaxation, 126 runs (167 atoms): 464 to 2,508 s each on 16 vCPUs (AMD EPYC, Intel Xeon).", "HSE06 single point, 4 runs (167 atoms): 649 to 1,400 s each on 16 vCPUs (AMD EPYC, Intel Xeon)."]}